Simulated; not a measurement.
{"series": "the step X–H → bare X + H on a nearby anion, in a cell of charge +1 (X is the site's own atom), at the dangling bonds in a stack of SiO₂ on the polar faces of 4H-SiC", "what_changes": "the site", "about": "These values are gathered from the members' own records, and the series may have further members that aren't given here. A pair of members is compared in the methods that have both. The methods disagree on it if two put it in opposite orders, each by more than any stated margin, and it's otherwise too close to tell if one is within that margin. Signs are counted likewise. A percentage is null where the mean size is within the margin. Agreement between methods doesn't show that they're right.", "quantities": [{"quantity": "the reverse barrier, in eV", "methods_and_checks": ["Plane-wave PAW DFT, with waves that fade out about a cutoff of 510 eV and end at 561, the one k-point (¼, ¼, ¼) and 0.01 eV of Gaussian smearing. A learned potential proposed each route, and r²SCAN and HSE06 each relaxed its ends and its elastic band, unless a member's note says otherwise. The other hybrids are single points on HSE06's path, and the other functionals on r²SCAN's. Each member has its own lowest route, so the partner atoms can differ, as well as what the series changes. A route has a start and an end. Each is this route's own local minimum, with the reactants or the products side by side, and their lowest form can lie well under it. Against 10 measured activation energies of H₂'s reaction with dangling bonds and of the H's loss, with zero-point terms, HSE06 was 0.35 eV off on average (16% of their size). That missed our marks, but beat predicting no change between like cases. The others' mean misses were: HISS 0.36 eV (17%), r²SCAN 0.39 eV (18%). At the Si and Ge of a channel, its barriers counted from H₂ in the gas were on average 0.33 eV too low (21%), and its energies to free an H atom 0.48 eV too high (18%). Some of the measured barriers count from H₂ dissolved in the oxide, which could move that first error by 0.1 eV (6%) either way. Those are all in Si, SiGe, SiC or SiO₂, and no other material's, passivant's or step's energy was checked. For SiO₂ on the polar faces of 4H-SiC, the HSE06 barrier for holes from 4H-SiC into amorphous SiO₂, at its (0001) face, is 0.64 eV (23%) under the median of 4 laboratories' measurements, which span 1.1 eV. For SiO₂ on the polar faces of 4H-SiC, the HSE06 barrier for electrons from the valence edge of 4H-SiC into amorphous SiO₂, at its (0001) face, is 0.72 eV (12%) under one laboratory's measurement."], "members": [{"member": "a dangling bond on C, backed by three Si, at H187, 0.8 Å into the 4H-SiC from interface 2, the C face, (000-1), of 4H-SiC under SiO₂", "note": "In r²SCAN another route's end, with the products placed otherwise, lies 0.56 eV under this one's, so the barrier from there is that much higher.", "HSE06": 0.57, "HISS": 0.81, "r²SCAN": 0.32}, {"member": "a dangling bond on Si, backed by three O, at H189, 4.6 Å into the amorphous SiO₂ from interface 1, the Si face, (0001), of 4H-SiC under SiO₂", "note": "In r²SCAN another route's end, with the products placed otherwise, lies 0.41 eV under this one's, so the barrier from there is that much higher.", "HSE06": 0.65, "HISS": 0.77, "r²SCAN": 0.5}], "agreement": {"margin": 0.05, "all methods": {"on_each_member's_sign": {"agree": 2, "disagree": 0}, "on_each_pair's_order": {"agree": 0, "disagree": 0, "too_close_to_tell": 1}}, "HISS against HSE06": {"on_each_member's_sign": {"agree": 2, "disagree": 0}, "on_each_pair's_order": {"agree": 0, "disagree": 0, "too_close_to_tell": 1}, "mean_difference": 0.18, "mean_absolute_difference_as_percent_of_the_mean_size": 29.5, "mean_absolute_difference_in_changes_between_members_as_percent_of_their_mean_size": 150.0}, "r²SCAN against HSE06": {"on_each_member's_sign": {"agree": 2, "disagree": 0}, "on_each_pair's_order": {"agree": 1, "disagree": 0}, "mean_difference": -0.2, "mean_absolute_difference_as_percent_of_the_mean_size": 32.8, "mean_absolute_difference_in_changes_between_members_as_percent_of_their_mean_size": 125.0}}}, {"quantity": "the top's height over the separated reactants, with the site neutral, any molecule in the gas and any carrier at the band edge of 4H-SiC, in eV", "methods_and_checks": ["Plane-wave PAW DFT, with waves that fade out about a cutoff of 510 eV and end at 561, the one k-point (¼, ¼, ¼) and 0.01 eV of Gaussian smearing. A learned potential proposed each route, and r²SCAN and HSE06 each relaxed its ends and its elastic band, unless a member's note says otherwise. The other hybrids are single points on HSE06's path, and the other functionals on r²SCAN's. Each member has its own lowest route, so the partner atoms can differ, as well as what the series changes. A route has a start and an end. Each is this route's own local minimum, with the reactants or the products side by side, and their lowest form can lie well under it. Against 10 measured activation energies of H₂'s reaction with dangling bonds and of the H's loss, with zero-point terms, HSE06 was 0.35 eV off on average (16% of their size). That missed our marks, but beat predicting no change between like cases. The others' mean misses were: HISS 0.36 eV (17%), r²SCAN 0.39 eV (18%). At the Si and Ge of a channel, its barriers counted from H₂ in the gas were on average 0.33 eV too low (21%), and its energies to free an H atom 0.48 eV too high (18%). Some of the measured barriers count from H₂ dissolved in the oxide, which could move that first error by 0.1 eV (6%) either way. Those are all in Si, SiGe, SiC or SiO₂, and no other material's, passivant's or step's energy was checked. For SiO₂ on the polar faces of 4H-SiC, the HSE06 barrier for holes from 4H-SiC into amorphous SiO₂, at its (0001) face, is 0.64 eV (23%) under the median of 4 laboratories' measurements, which span 1.1 eV. For SiO₂ on the polar faces of 4H-SiC, the HSE06 barrier for electrons from the valence edge of 4H-SiC into amorphous SiO₂, at its (0001) face, is 0.72 eV (12%) under one laboratory's measurement."], "members": [{"member": "a dangling bond on C, backed by three Si, at H187, 0.8 Å into the 4H-SiC from interface 2, the C face, (000-1), of 4H-SiC under SiO₂", "note": "In r²SCAN another route's end, with the products placed otherwise, lies 0.56 eV under this one's, so the barrier from there is that much higher.", "HSE06": 2.25, "HISS": 2.23, "r²SCAN": 2.38}, {"member": "a dangling bond on Si, backed by three O, at H189, 4.6 Å into the amorphous SiO₂ from interface 1, the Si face, (0001), of 4H-SiC under SiO₂", "note": "In r²SCAN another route's end, with the products placed otherwise, lies 0.41 eV under this one's, so the barrier from there is that much higher.", "HSE06": 2.54, "HISS": 2.46, "r²SCAN": 2.84}], "agreement": {"margin": 0.05, "all methods": {"on_each_member's_sign": {"agree": 2, "disagree": 0}, "on_each_pair's_order": {"agree": 1, "disagree": 0}}, "HISS against HSE06": {"on_each_member's_sign": {"agree": 2, "disagree": 0}, "on_each_pair's_order": {"agree": 1, "disagree": 0}, "mean_difference": -0.05, "mean_absolute_difference_as_percent_of_the_mean_size": 2.1, "mean_absolute_difference_in_changes_between_members_as_percent_of_their_mean_size": 20.7}, "r²SCAN against HSE06": {"on_each_member's_sign": {"agree": 2, "disagree": 0}, "on_each_pair's_order": {"agree": 1, "disagree": 0}, "mean_difference": 0.215, "mean_absolute_difference_as_percent_of_the_mean_size": 9.0, "mean_absolute_difference_in_changes_between_members_as_percent_of_their_mean_size": 58.6}}}]}